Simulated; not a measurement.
{"compound": "Lu(C5HMe4)3", "formula": "C27H39Lu", "g_per_mol": 538.6, "ligands_with_charges_guessed_from_their_bond_lengths": {"C5HMe4": "Cc1c(C)c(C)[cH-]c1C, bound by 5 C"}, "crystal": "The start is a measured structure (at 158 K, Evans et al., 2005, doi:10.1021/om050709k; COD 4076178). As it's used here, it's in R-3 and is made of molecules, with 2 C27H39Lu in a primitive cell.", "method": "Plane-wave PAW DFT in VASP 6.6.1, at 520 eV, without spin–orbit coupling. rev-vdW-DF2 relaxed the crystal, with its cell and in its starting symmetry unless a mode at Γ proved clearly unstable, and the free molecule. r²SCAN-D4, r²SCAN+rVV10 and, in all but the dearest crystals, PBE0-D4 are single points on those structures. The compound is taken to stay this crystal and to evaporate whole: melting, other crystal forms, the loss of a ligand and decomposition weren't calculated, so a value doesn't show that it can be sublimed. Each molecule is in a cube that keeps it over 9 Å from its images, with a dipole correction. The crystal's k-mesh is 2×2×2 for its energies, in a primitive cell of 10.4×10.4×10.4 Å, and repeats over at least 10.5 Å for its relaxation. PBE0's exact exchange is cut off at 7 Å in both phases. No larger or smaller molecule was tried in the vapour. Every method shares rev-vdW-DF2's harmonic vibrations. The crystal has no thermal expansion or disorder, which overstates the entropy of sublimation and the pressure. The gas is ideal, with one conformer and any mirror image. Above its melting point the real pressure is the liquid's, which is lower. The vibrations come from finite differences, of 0.007 Å in the gas and 0.007 Å in the crystal, in a cell of 134 atoms at one k-point, with Phonopy and no dipole–dipole correction. Imaginary modes count as real, and none as under 8 cm⁻¹. By our own approximation, each group that can turn has a weak further spring, so that its entropy tends to a free rotor's and doesn't grow without limit.", "known_errors": ["In a check against measurements, rev-vdW-DF2 met our marks for enthalpies and temperatures, but missed our mark for changes between like compounds. They're mostly halides, carbonyls, cyclopentadienyls and β-diketonates, with no amide or alkoxide. Some vibrations, single points and gases' shapes were redone after its first scores.", "On 69 measured crystals the enthalpy's mean error was 13% in rev-vdW-DF2, 13% in r²SCAN-D4, 19% in r²SCAN+rVV10 and 11% in PBE0-D4, with biases of +8%, +3%, +17% and +3%. Part of that is the measurements', as two of one compound differ by 13% on average, in the 39 that have several. In rev-vdW-DF2 the change between 92 like pairs was off by 14 kJ/mol (81% of its mean size), with the right sign in 40 of the 53 changes of 10 kJ/mol or more.", "On 29, the kelvins at which a measured pressure is reached were off by 8%, 12%, 8% and 12%, in that order of methods, and the pressures by a mean 1.0, 1.6, 1.0 and 1.7 powers of ten. For the 16 metal-organics, hypothetical packings included, log10 of the calculated pressure over the measured one averaged +1.2, +1.9, +0.1 and +2.4, and 9 M(acac)3's entropies of sublimation were 12 to 20% too high, which r²SCAN+rVV10's high enthalpies offset.", "Hypothetical packings were off by 24% in 25 enthalpies and 15% in 6 temperatures, in rev-vdW-DF2. The worst temperature, ZrBr4's, was off by -44%.", "A second DFT program, our DFT code, repeated 44 early crystals' static energies on the same structures. It differed by a mean 1.5% in r²SCAN+rVV10, but was always lower in rev-vdW-DF2: by 4 to 7% for compounds with carbon, and by up to 18% for halides.", "In small crystals, 680 eV (six tested) or finer grids (five) moved the static energies by 0.6% at most. Another 3 Å on the least vacuum and the mesh's least repeat (eleven) moved them by up to 0.3%, or 2% in SbI3. A larger cell for the vibrations moved six crystals' entropies by up to 1.6%, and their lowest optical modes by up to 7%, but in 39 whose first cell had forces of over 0.04 eV/Å it moved the entropy by up to 6%, and in 17 of those a low mode by 10 to 58%. ", "For a random 30 early molecules of over 35 atoms, a longer search of the gas's shapes, from another seed, gained at most 0.6 kJ/mol (0.3% of the static energy). "], "spin": {"net_unpaired_electrons": "0", "about": "No other spin of the crystal's own molecule was calculated. The 4f shell of Lu is held in the core, and isn't counted."}, "sublimation": [{"change": "Lu(C5HMe4)3, crystal → Lu(C5HMe4)3, gas", "static_energy_kJ_per_mol": {"rev-vdW-DF2": 152.9, "r²SCAN-D4": 132.7, "r²SCAN+rVV10": 160.0, "PBE0-D4": 121.3, "range": "38.7 kJ/mol, 27% of their mean size"}, "enthalpy_at_298_K_kJ_per_mol": {"rev-vdW-DF2": 148.2, "r²SCAN-D4": 127.9, "r²SCAN+rVV10": 155.2, "PBE0-D4": 116.6, "range": "38.6 kJ/mol, 28% of their mean size"}, "entropy_at_298_K_and_1_bar_J_per_mol_K": 238, "zero_point_change_kJ_per_mol": -4.0}], "vapour_pressure_over_the_crystal": {"°C": [25, 175, 225, 275], "log10_Pa": {"r²SCAN-D4": [-5.0, 2.5, 3.9, 5.1], "r²SCAN+rVV10": [-9.7, -0.7, 1.1, 2.5], "PBE0-D4": [-3.0, 3.8, 5.1, 6.2]}, "K_at_which_it_is_133_Pa_(1_Torr)": {"rev-vdW-DF2": 509, "r²SCAN-D4": 438, "r²SCAN+rVV10": 534, "PBE0-D4": 398, "range": "136 K, 29% of their mean size"}}, "parts_of_the_first_static_energy_kJ_per_mol": {"parting_the_rigid_molecules_in_rev-vdW-DF2": 157.5, "their_relaxing_in_the_gas_in_rev-vdW-DF2": -4.6, "the_D4_term_of_r²SCAN-D4": 90.6, "the_D4_term_of_PBE0-D4": 143.3}, "in_rev-vdW-DF2": {"mean_bonds_Å": {"measured": {"Lu–C": 2.688}, "relaxed_crystal": {"Lu–C": 2.673}, "gas": {"Lu–C": 2.673}}, "crystal": {"density_g_per_cm3": 1.608, "short_contacts_between_molecules_Å": {"C···H": 2.68, "H···H": 2.16, "C···C": 3.51}, "lowest_optical_modes_at_Γ_cm-1": "37 43 46 46 46 46 49 57 57 70 70 79", "space_group": "R-3", "hall_symbol": "-R 3", "cell_Å_and_degrees": [15.251, 15.251, 16.563, 90.0, 90.0, 120.0], "fractional_sites": "Lu 0.0000 0.0000 0.2490; C 0.5121 0.3513 0.4254; C 0.8444 0.0206 0.4054; C 0.6710 0.5686 0.4843; C 0.0052 0.2385 0.3429; C 0.8273 0.9884 0.2489; C 0.8754 0.0467 0.1788; C 0.8751 0.0480 0.3186; C 0.9496 0.1455 0.2053; C 0.9493 0.1465 0.2910; H 0.1756 0.7466 0.7268; H 0.4370 0.2830 0.4208; H 0.5654 0.3361 0.3911; H 0.8031 0.0579 0.4285; H 0.9103 0.0443 0.4457; H 0.7944 0.9386 0.4132; H 0.6231 0.6025 0.4712; H 0.6897 0.5480 0.4257; H 0.7420 0.6288 0.5109; H 0.9730 0.2890 0.3371; H 0.0857 0.2851 0.3266; H 0.0014 0.2191 0.4074; H 0.7630 0.9119 0.2486"}, "gas": {"Lu(C5HMe4)3": {"search": "The learned potential OrbMol-v2 relaxed 32 shaken starts, with any groups turned, and no other isomer tried. DFT relaxed the shape that it has in the crystal's start, and the potential's lowest. They ended within 0.3 kJ/mol.", "ligand_atoms_at_bonding_distance": "Lu has 15 C", "dipole_D": 0.03, "symmetry_within_0.3_Å": {"symmetry_number": 3}, "lowest_modes_cm-1": "43 43 59 63 70 77 77 84 84 89 89 100", "structure_Å": "Lu 0.000 0.000 0.000; C 2.733 1.721 1.637; C -2.437 2.071 1.698; C 2.589 0.320 -2.511; C -2.581 0.669 -2.450; C 2.433 -2.565 0.782; C -2.737 -2.216 0.844; C 1.599 -0.492 3.566; C -1.566 -0.279 3.603; C 1.787 3.183 -1.479; C -1.378 3.397 -1.441; C 1.361 -3.011 -2.143; C -1.804 -2.798 -2.106; C 0.161 2.152 1.361; C -0.023 0.101 -2.549; C -0.138 -2.253 1.189; C 1.275 1.392 1.813; C -1.034 1.548 1.840; C 1.186 0.766 -2.204; C -1.123 0.922 -2.177; C 1.003 -2.392 0.351; C -1.306 -2.236 0.378; C 0.766 0.359 2.658; C -0.648 0.454 2.675; C 0.829 2.053 -1.696; C -0.585 2.149 -1.680; C 0.526 -2.555 -0.987; C -0.888 -2.460 -0.970; H 3.203 1.958 2.608; H 2.867 2.595 0.987; H 3.317 0.890 1.203; H -2.849 2.366 2.679; H -3.138 1.326 1.279; H -2.468 2.956 1.050; H 3.070 1.000 -3.236; H 2.599 -0.686 -2.950; H 3.244 0.301 -1.621; H -2.983 1.409 -3.164; H -3.211 0.737 -1.545; H -2.736 -0.326 -2.887; H 2.805 -3.571 0.521; H 2.537 -2.450 1.869; H 3.122 -1.845 0.304; H -3.247 -3.162 0.592; H -3.334 -1.409 0.380; H -2.799 -2.089 1.932; H 1.675 -0.026 4.566; H 2.626 -0.612 3.191; H 1.179 -1.499 3.723; H -1.555 0.192 4.604; H -1.282 -1.332 3.752; H -2.609 -0.258 3.253; H 2.806 2.825 -1.267; H 1.488 3.853 -0.657; H 1.852 3.812 -2.387; H -1.378 4.030 -2.349; H -0.972 4.019 -0.628; H -2.429 3.178 -1.205; H 1.023 -2.604 -3.109; H 1.318 -4.113 -2.236; H 2.421 -2.743 -2.017; H -1.911 -3.895 -2.198; H -1.437 -2.438 -3.080; H -2.814 -2.390 -1.956; H 0.216 3.058 0.767; H -0.094 -0.864 -3.038; H -0.121 -2.194 2.271"}}}, "run_times": ["r²SCAN single point on a molecule, to choose its spin, in VASP (67 atoms): 83 s on 32 vCPUs (AMD EPYC).", "rev-vdW-DF2 relaxation of a crystal and its cell in VASP (134 atoms): 535 s on 16 vCPUs (AMD EPYC).", "rev-vdW-DF2 force constants of a crystal by finite differences in VASP (134 atoms): 3,713 s on 16 vCPUs (Intel Xeon).", "phonons and free energies from the force constants, in Phonopy (134 atoms): 5 s on 4 vCPUs (AMD EPYC).", "single points on a crystal, up to r²SCAN+rVV10, in VASP (134 atoms): 944 s on 16 vCPUs (AMD EPYC).", "single points on a crystal, up to PBE0, in VASP (134 atoms): 22,173 s on 16 vCPUs (AMD EPYC).", "rev-vdW-DF2 single point on a molecule in its crystal's shape, in VASP (67 atoms): 81 s on 32 vCPUs (AMD EPYC).", "a search of a molecule's shapes, with the learned potential OrbMol-v2 (67 atoms): 409 s on 8 vCPUs (AMD EPYC).", "rev-vdW-DF2 relaxation of a molecule in VASP, 2 runs (67 atoms): 894 to 1,061 s each on 32 vCPUs (Intel Xeon).", "rev-vdW-DF2 force constants of a molecule by finite differences in VASP, 3 runs (67 atoms): 1,063 to 1,417 s each on 32 vCPUs (AMD EPYC).", "single points on a molecule, up to r²SCAN+rVV10, in VASP (67 atoms): 540 s on 32 vCPUs (AMD EPYC).", "single points on a molecule, up to PBE0, in VASP (67 atoms): 646 s on 32 vCPUs (AMD EPYC)."]}